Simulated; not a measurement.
{"formula": "MgCd4Se5", "space_group": "I-4", "property": "Seebeck coefficient against doping and temperature", "of": {"carriers": "holes"}, "method": {"name": "Boltzmann equation at a constant relaxation time, on r²SCAN's bands with spin–orbit coupling and without rVV10", "program": "The DFT code and BoltzTraP2 26.3.1", "known_error": "In our only tests with gaps over 1 eV in r²SCAN, on three oxides and TiCoSb, whose gaps reach 2.2 eV, it fell short of all 14 measured coefficients, typically by a third."}, "notes": ["BoltzTraP2 interpolated the bands from 156 k-points that symmetry leaves distinct, and misses further points near the edges by about 1 meV.", "Each mass is that of one parabolic band with as many holes and the same conductivity or Seebeck coefficient.", "The values without an axis are for grains of all orientations side by side.", "While one sign of carrier conducts, the coefficient depends on how the relaxation time changes with energy, and not on its length. The second set of values has scattering in proportion to the density of states, which in doped crystals missed measurements by more, nearly always falling short, and sometimes had the wrong sign.", "The highest power factor is sought among the dopings of 10¹⁷ to 10²¹ per cm³ that give the coefficient the carriers' own sign, and leave the Fermi level within 0.5 eV of the gap.", "Doping only moves the Fermi level in the static crystal's bands, which is crude at 10²¹ per cm³. Phonon drag and polarons are left out, and whether the crystal can be so doped or so heated isn't calculated.", "The remaining notes are on the crystal's structure and ground state.", "The gap in r²SCAN+rVV10 is typically 20 to 30% too narrow, by our tests."], "caution": "Some of these results are doubtful; see the notes after them.", "values": {"net_doping_per_cm3": [1e+18, 1e+19, 1e+20, 1e+21], "seebeck_coefficient_microvolt_per_K": {"300 K": [530, 334, 155, 53], "600 K": [633, 435, 245, 100], "900 K": [696, 498, 304, 136]}, "seebeck_coefficient_with_scattering_by_density_of_states_microvolt_per_K": {"300 K": [468, 274, 104, 20], "600 K": [564, 367, 179, 44], "900 K": [610, 424, 231, 72]}, "seebeck_coefficient_by_axis_microvolt_per_K": {"a": {"300 K": [530, 334, 155, 53], "600 K": [632, 435, 244, 98], "900 K": [694, 496, 302, 133]}, "c": {"300 K": [530, 333, 155, 53], "600 K": [633, 436, 246, 104], "900 K": [699, 501, 307, 141]}}, "conductivity_over_relaxation_time_1e18_per_ohm_m_s": {"300 K": [0.032, 0.32, 3.0, 25], "600 K": [0.029, 0.29, 2.8, 24], "900 K": [0.026, 0.26, 2.6, 23]}, "conductivity_over_relaxation_time_by_axis_1e18_per_ohm_m_s": {"a": {"300 K": [0.032, 0.32, 3.0, 25], "600 K": [0.029, 0.29, 2.8, 24], "900 K": [0.026, 0.26, 2.5, 22]}, "c": {"300 K": [0.032, 0.32, 3.0, 25], "600 K": [0.029, 0.29, 2.8, 24], "900 K": [0.026, 0.26, 2.6, 23]}}, "undoped_seebeck_coefficient_microvolt_per_K": {"900 K": -572}, "undoped_seebeck_coefficient_with_scattering_by_density_of_states_microvolt_per_K": {"900 K": -765}, "undoped_seebeck_coefficient_by_axis_microvolt_per_K": {"a": {"900 K": -574}, "c": {"900 K": -569}}, "undoped_conductivity_over_relaxation_time_1e18_per_ohm_m_s": {"900 K": 0.0011}, "undoped_conductivity_over_relaxation_time_by_axis_1e18_per_ohm_m_s": {"a": {"900 K": 0.0011}, "c": {"900 K": 0.0011}}, "undoped_carriers_of_each_sign_per_cm3": {"900 K": 5400000000000000.0}, "fermi_level_below_the_valence_band_top_eV": {"300 K": [-0.09, -0.03, 0.05, 0.23], "600 K": [-0.25, -0.13, 0.01, 0.21], "900 K": [-0.43, -0.25, -0.06, 0.18]}, "conductivity_mass_in_electron_masses": {"300 K": [0.89, 0.89, 0.93, 1.1], "600 K": [0.98, 0.98, 1.0, 1.2], "900 K": [1.1, 1.1, 1.1, 1.2]}, "seebeck_mass_in_electron_masses": {"300 K": [1.3, 1.3, 1.4, 1.8], "600 K": [1.5, 1.5, 1.5, 1.8], "900 K": [1.6, 1.6, 1.6, 1.8]}, "highest_power_factor_over_relaxation_time_1e10_W_per_m_K2_s": {"300 K": 7.5, "600 K": 24, "900 K": 42}, "doping_at_that_power_factor_per_cm3": {"300 K": 2e+20, "600 K": 9e+20, "900 K": 9e+20}, "seebeck_coefficient_at_that_power_factor_microvolt_per_K": {"300 K": 121, "600 K": 107, "900 K": 141}, "gap_of_these_bands_eV": 1.39}, "structure": {"cell": {"a": 9.589, "c": 6.065}, "sites": [["Mg", "2a", 0, 0, 0], ["Cd", "8g", 0.1003, 0.2984, 0.5008], ["Se", "2c", 0, 0.5, 0.25], ["Se", "8g", 0.0973, 0.8044, 0.757]], "relaxed_in": "r²SCAN+rVV10", "starting_structure": "a calculated one, made by putting other elements into a structure from the Materials Project or the Crystallography Open Database and relaxing it with the learned potential PET-OMat"}, "ground_state": {"method": "r²SCAN+rVV10", "program": "dft", "energy_above_hull_meV_per_atom": 6, "magnetic_order": "none"}, "notes_on_the_results": {"notes": ["The bands have a gap of 1.39 eV, against a gap of 1.51 eV without spin–orbit coupling.", "Within 0.3 eV of their top, the valence bands have maxima at Γ (one valley, shared by 2 bands).", "At 900 K and light doping, the undoped crystal's own electrons and holes shrink the second set's values, which then hang on the gap.", "The undoped values hang on the gap, and the coefficient above all on the assumption that electrons and holes have the same relaxation time. At 900 K they hold only for a perfect crystal, since a real one's defects can outnumber so few carriers. At 900 K the coefficient can be tens of μV/K off, since the sums count no state over 18 kT from the Fermi level. At 300 and 600 K the gap is too wide for the sums to give them."]}, "run_times": {"this_property": ["r²SCAN single point, 2 runs (10 atoms): 7 s (32 k-points) and 14 s (160 k-points) on 4 vCPUs (AMD EPYC).", "r²SCAN single point with band energies, 2 runs (10 atoms, 32 k-points): 7 s (bands at 3 k-points) and 23 s (bands at 45 k-points) on 4 vCPUs (AMD EPYC).", "r²SCAN+SOC single point with band energies, 4 runs (10 atoms, 32 k-points): from 12 s (bands at 28 k-points) to 51 s (bands at 75 k-points) on 16 vCPUs (AMD EPYC), summing to 2.0 min.", "BoltzTraP2, band interpolation and Boltzmann transport (10 atoms, 14 bands, 156 irreducible k-points): 12 s on 4 vCPUs (AMD EPYC).", "BoltzTraP2, band interpolation and search for valleys (10 atoms, 14 bands, 156 irreducible k-points): 8 s on 4 vCPUs (AMD EPYC).", "Together these used 36 vCPU-minutes."]}}